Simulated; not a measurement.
{"formula": "Sr3PbO", "space_group": "Pm-3m", "property": "surface energy and work function", "of": {"face": "(1 1 1)", "terminations": ["O, with Sr3Pb at 1.48 Å beneath it as cut", "Sr3Pb, with O at 1.48 Å beneath it as cut"]}, "method": {"name": "r²SCAN+rVV10 on a slab", "program": "dft", "known_error": "In our r²SCAN tests, work functions were 0.2 eV too low on average and up to 0.7 (37 faces of 16 crystals), and five elements' mean surface energies within 21% of measurement; compounds' are untested."}, "notes": ["The surface stress is rough: in our test on one face of a metal, it went from 0.8 to 1.9 N/m with the mesh and the thickness.", "The cut breaks 13.1 Sr–Pb (3.63 Å) and 6.6 Sr–O (2.57 Å) bonds per nm², for the two new faces together.", "The slab's two sides differ, so its energy and stress are their means, and any pair of numbers is in the order of the terminations.", "The slab is bare and stoichiometric. A learned potential (PET-OMat) chose its cut and starting positions, from which r²SCAN+rVV10 relaxed it, with its middle held. A reconstruction may have been missed, and no other thickness was tried.", "The values leave out spin–orbit coupling."], "caution": "Some of these results are doubtful; see the notes after them.", "structure": {"cell": {"a": 5.14}, "sites": [["Sr", "3c", 0, 0.5, 0.5], ["Pb", "1a", 0, 0, 0], ["O", "1b", 0.5, 0.5, 0.5]], "relaxed_in": "r²SCAN+rVV10", "starting_structure": "a measured one from the Crystallography Open Database", "slab": {"atoms": 25, "thickness_A": 14.8, "surface_cell": {"a": 7.27, "b": 7.27, "gamma": 60.0}}}, "values": {"mean_surface_energy_J_per_m2": 1.15, "work_function_eV": [3.65, 3.17], "mean_tensile_surface_stress_averaged_over_directions_N_per_m": -0.3, "outer_atoms_move_out_from_slab_middle_A": [{"O": -0.58}, {"Sr": 0.03, "Pb": -0.04}]}, "ground_state": {"method": "r²SCAN+rVV10", "program": "dft", "energy_above_hull_meV_per_atom": 0, "magnetic_order": "none"}, "notes_on_the_results": {"notes": ["Those differ slightly, which adds to the error of any difference between the runs, and can by itself fail a check.", "Another cut of this face gives 1.05 J/m².", "The remaining notes are on the crystal's structure and ground state.", "The ground state's bands, in r²SCAN+rVV10, touch or overlap only slightly, and that functional can close a real gap."]}, "run_times": {"this_property": ["The learned potential PET-OMat, first guess at the structure, which DFT may not use (5 atoms): 7 s on 4 vCPUs (Intel Xeon).", "The learned potential PET-OMat, screening and relaxations of candidate slabs, 3 runs (at most 112 atoms): from 31 s (1 face) to 1.7 min (7 faces) on 16 vCPUs (AMD EPYC), summing to 2.9 min.", "r²SCAN+rVV10 relaxation in a fixed cell, 4 runs (cell with vacuum): from 23 s (25 atoms, 25 k-points, 5 steps) to 67 s (50 atoms, 15 k-points, 6 steps) on 16 vCPUs (AMD EPYC), summing to 3.0 min.", "r²SCAN+rVV10 relaxation in a fixed cell (20 atoms, 40 k-points, cell with vacuum, 4 steps): 88 s on 4 vCPUs (Intel Xeon 6975P-C).", "r²SCAN+rVV10 single point, 5 runs: from 13 s (10 atoms, 858 k-points) to 94 s (50 atoms, 40 k-points, cell with vacuum) on 16 vCPUs (AMD EPYC), summing to 3.0 min.", "r²SCAN+rVV10 single point, 4 runs: from 12 s (5 atoms, 1,573 k-points) to 3.1 min (20 atoms, 88 k-points, cell with vacuum) on 4 vCPUs, summing to 4.6 min.", "r²SCAN+rVV10 single point (30 atoms, 66 k-points, cell with vacuum): 2.6 min on 16 vCPUs (AMD EPYC).", "r²SCAN+rVV10 single point with band energies (50 atoms, 40 k-points, bands at 14 k-points, cell with vacuum): 1.9 min on 16 vCPUs (AMD EPYC).", "Together these used 4.0 vCPU-hours.", "These runs were for 5 cuts of its faces together."]}}